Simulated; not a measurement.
{"series": "on amorphous SiO₂ with 4.1 OH per nm²: SiCl₄ loses one Cl after another, the first as it arrives from the gas", "what_changes": "the number of ligands already lost", "about": "These values are gathered from the members' own records, and the series may have further members that aren't given here. A pair of members is compared in the methods that have both. The methods disagree on it if two put it in opposite orders, each by more than any stated margin, and it's otherwise too close to tell if one is within that margin. Signs are counted likewise. A percentage is null where the mean size is within the margin. Agreement between methods doesn't show that they're right.", "quantities": [{"quantity": "the barrier from the lowest earlier minimum on the surface to the saddle, in eV", "methods_and_checks": ["Plane-wave PAW DFT on slabs in the DFT code, with no zero-point terms. A learned potential proposed the structures, r²SCAN+rVV10 converged them, and any other method is a single point on those. This sort of step missed our check against measurements. Against 4 measured apparent activation energies, of silanes with silica's OH and of water with Al–CH₃, with zero-point terms added, r²SCAN+rVV10 was off by 0.27 eV on average (31% of their mean size), and too low in 2. On the same structures the error was 0.26 eV (30%) in HSE06-D3(BJ), 0.28 eV (33%) in rev-vdW-DF2, 0.48 eV (56%) in RPBE. Of 5 differences over 0.3 eV between those cases, r²SCAN+rVV10 had the right sign in 3, and was off by 0.45 eV (55%) on average. One reference was measured in supercritical CO₂, and one is our slope through two measured rates. No barrier of a metal precursor, or on a nitride, was checked. As a rough test of energies, one molecule's ligand exchanges in r²SCAN+rVV10 released this share of a whole cycle's measured heat, which includes the film's condensation: 72% for Al₂O₃. RPBE has no dispersion term, so can put a state that dispersion binds, as it does a large adsorbed molecule, far too high. The methods' agreement is therefore also counted without it. A value “on a cluster” is a hybrid's on the slab, corrected to the named method on a cluster that is cut from it, and so isn't independent of that hybrid's."], "members": [{"member": "0", "note": "It lies at whichever site of one amorphous patch its own search chose, so a difference from another member can be that of their sites.", "r²SCAN+rVV10": 1.02, "CCSD(T) on a cluster": 1.17, "HSE06-D3(BJ)": 1.18, "rev-vdW-DF2": 1.07, "RPBE": 1.36, "ωB97M-V": 1.08}, {"member": "1", "note": "Its first exchange was kept to paired silanols, and so may be at another site than that exchange's own record has. It lies at whichever site of one amorphous patch its own search chose, so a difference from another member can be that of their sites.", "r²SCAN+rVV10": 1.13, "CCSD(T) on a cluster": 1.32, "HSE06-D3(BJ)": 1.23, "rev-vdW-DF2": 1.08, "RPBE": 1.38, "ωB97M-V": 1.26}, {"member": "2", "note": "Its own record lists a doubt. Its step draws two distant sites together, and its energies may be far lower at a closer pair. Its first exchange was kept to paired silanols, and so may be at another site than that exchange's own record has. It lies at whichever site of one amorphous patch its own search chose, so a difference from another member can be that of their sites.", "r²SCAN+rVV10": 1.96, "CCSD(T) on a cluster": 2.11, "HSE06-D3(BJ)": 2.05, "rev-vdW-DF2": 1.89, "RPBE": 2.22, "ωB97M-V": 2.03}], "agreement": {"margin": 0.03, "all methods but CCSD(T) on a cluster and RPBE": {"on_each_member's_sign": {"agree": 3, "disagree": 0}, "on_each_pair's_order": {"agree": 2, "disagree": 0, "too_close_to_tell": 1}}, "all methods": {"on_each_member's_sign": {"agree": 3, "disagree": 0}, "on_each_pair's_order": {"agree": 2, "disagree": 0, "too_close_to_tell": 1}}, "HSE06-D3(BJ) against r²SCAN+rVV10": {"on_each_member's_sign": {"agree": 3, "disagree": 0}, "on_each_pair's_order": {"agree": 3, "disagree": 0}, "mean_difference": 0.117, "mean_absolute_difference_as_percent_of_the_mean_size": 8.5, "mean_absolute_difference_in_changes_between_members_as_percent_of_their_mean_size": 7.4}, "rev-vdW-DF2 against r²SCAN+rVV10": {"on_each_member's_sign": {"agree": 3, "disagree": 0}, "on_each_pair's_order": {"agree": 2, "disagree": 0, "too_close_to_tell": 1}, "mean_difference": -0.0233, "mean_absolute_difference_as_percent_of_the_mean_size": 4.1, "mean_absolute_difference_in_changes_between_members_as_percent_of_their_mean_size": 12.8}, "ωB97M-V against r²SCAN+rVV10": {"on_each_member's_sign": {"agree": 3, "disagree": 0}, "on_each_pair's_order": {"agree": 3, "disagree": 0}, "mean_difference": 0.0867, "mean_absolute_difference_as_percent_of_the_mean_size": 6.3, "mean_absolute_difference_in_changes_between_members_as_percent_of_their_mean_size": 7.4}, "CCSD(T) on a cluster against r²SCAN+rVV10": {"on_each_member's_sign": {"agree": 3, "disagree": 0}, "on_each_pair's_order": {"agree": 3, "disagree": 0}, "mean_difference": 0.163, "mean_absolute_difference_as_percent_of_the_mean_size": 11.9, "mean_absolute_difference_in_changes_between_members_as_percent_of_their_mean_size": 4.3}, "RPBE against r²SCAN+rVV10": {"on_each_member's_sign": {"agree": 3, "disagree": 0}, "on_each_pair's_order": {"agree": 2, "disagree": 0, "too_close_to_tell": 1}, "mean_difference": 0.283, "mean_absolute_difference_as_percent_of_the_mean_size": 20.7, "mean_absolute_difference_in_changes_between_members_as_percent_of_their_mean_size": 9.6}}}, {"quantity": "the largest rise on the whole way from the reactants to the products, any desorption included, in eV", "methods_and_checks": ["Plane-wave PAW DFT on slabs in the DFT code, with no zero-point terms. A learned potential proposed the structures, r²SCAN+rVV10 converged them, and any other method is a single point on those. This sort of step missed our check against measurements. Against 4 measured apparent activation energies, of silanes with silica's OH and of water with Al–CH₃, with zero-point terms added, r²SCAN+rVV10 was off by 0.27 eV on average (31% of their mean size), and too low in 2. On the same structures the error was 0.26 eV (30%) in HSE06-D3(BJ), 0.28 eV (33%) in rev-vdW-DF2, 0.48 eV (56%) in RPBE. Of 5 differences over 0.3 eV between those cases, r²SCAN+rVV10 had the right sign in 3, and was off by 0.45 eV (55%) on average. One reference was measured in supercritical CO₂, and one is our slope through two measured rates. No barrier of a metal precursor, or on a nitride, was checked. As a rough test of energies, one molecule's ligand exchanges in r²SCAN+rVV10 released this share of a whole cycle's measured heat, which includes the film's condensation: 72% for Al₂O₃. RPBE has no dispersion term, so can put a state that dispersion binds, as it does a large adsorbed molecule, far too high. The methods' agreement is therefore also counted without it. A value “on a cluster” is a hybrid's on the slab, corrected to the named method on a cluster that is cut from it, and so isn't independent of that hybrid's."], "members": [{"member": "0", "note": "It lies at whichever site of one amorphous patch its own search chose, so a difference from another member can be that of their sites.", "r²SCAN+rVV10": 1.02, "CCSD(T) on a cluster": 1.17, "HSE06-D3(BJ)": 1.18, "rev-vdW-DF2": 1.07, "RPBE": 1.61, "ωB97M-V": 1.08}, {"member": "1", "note": "Its first exchange was kept to paired silanols, and so may be at another site than that exchange's own record has. It lies at whichever site of one amorphous patch its own search chose, so a difference from another member can be that of their sites.", "r²SCAN+rVV10": 1.13, "CCSD(T) on a cluster": 1.32, "HSE06-D3(BJ)": 1.23, "rev-vdW-DF2": 1.08, "RPBE": 1.38, "ωB97M-V": 1.26}, {"member": "2", "note": "Its own record lists a doubt. Its step draws two distant sites together, and its energies may be far lower at a closer pair. Its first exchange was kept to paired silanols, and so may be at another site than that exchange's own record has. It lies at whichever site of one amorphous patch its own search chose, so a difference from another member can be that of their sites.", "r²SCAN+rVV10": 1.96, "CCSD(T) on a cluster": 2.11, "HSE06-D3(BJ)": 2.05, "rev-vdW-DF2": 1.89, "RPBE": 2.22, "ωB97M-V": 2.03}], "agreement": {"margin": 0.03, "all methods but CCSD(T) on a cluster and RPBE": {"on_each_member's_sign": {"agree": 3, "disagree": 0}, "on_each_pair's_order": {"agree": 2, "disagree": 0, "too_close_to_tell": 1}}, "all methods": {"on_each_member's_sign": {"agree": 3, "disagree": 0}, "on_each_pair's_order": {"agree": 2, "disagree": 1}}, "HSE06-D3(BJ) against r²SCAN+rVV10": {"on_each_member's_sign": {"agree": 3, "disagree": 0}, "on_each_pair's_order": {"agree": 3, "disagree": 0}, "mean_difference": 0.117, "mean_absolute_difference_as_percent_of_the_mean_size": 8.5, "mean_absolute_difference_in_changes_between_members_as_percent_of_their_mean_size": 7.4}, "rev-vdW-DF2 against r²SCAN+rVV10": {"on_each_member's_sign": {"agree": 3, "disagree": 0}, "on_each_pair's_order": {"agree": 2, "disagree": 0, "too_close_to_tell": 1}, "mean_difference": -0.0233, "mean_absolute_difference_as_percent_of_the_mean_size": 4.1, "mean_absolute_difference_in_changes_between_members_as_percent_of_their_mean_size": 12.8}, "ωB97M-V against r²SCAN+rVV10": {"on_each_member's_sign": {"agree": 3, "disagree": 0}, "on_each_pair's_order": {"agree": 3, "disagree": 0}, "mean_difference": 0.0867, "mean_absolute_difference_as_percent_of_the_mean_size": 6.3, "mean_absolute_difference_in_changes_between_members_as_percent_of_their_mean_size": 7.4}, "CCSD(T) on a cluster against r²SCAN+rVV10": {"on_each_member's_sign": {"agree": 3, "disagree": 0}, "on_each_pair's_order": {"agree": 3, "disagree": 0}, "mean_difference": 0.163, "mean_absolute_difference_as_percent_of_the_mean_size": 11.9, "mean_absolute_difference_in_changes_between_members_as_percent_of_their_mean_size": 4.3}, "RPBE against r²SCAN+rVV10": {"on_each_member's_sign": {"agree": 3, "disagree": 0}, "on_each_pair's_order": {"agree": 2, "disagree": 1}, "mean_difference": 0.367, "mean_absolute_difference_as_percent_of_the_mean_size": 26.8, "mean_absolute_difference_in_changes_between_members_as_percent_of_their_mean_size": 36.2}}}, {"quantity": "the reaction energy, in eV", "methods_and_checks": ["Plane-wave PAW DFT on slabs in the DFT code, with no zero-point terms. A learned potential proposed the structures, r²SCAN+rVV10 converged them, and any other method is a single point on those. This sort of step missed our check against measurements. Against 4 measured apparent activation energies, of silanes with silica's OH and of water with Al–CH₃, with zero-point terms added, r²SCAN+rVV10 was off by 0.27 eV on average (31% of their mean size), and too low in 2. On the same structures the error was 0.26 eV (30%) in HSE06-D3(BJ), 0.28 eV (33%) in rev-vdW-DF2, 0.48 eV (56%) in RPBE. Of 5 differences over 0.3 eV between those cases, r²SCAN+rVV10 had the right sign in 3, and was off by 0.45 eV (55%) on average. One reference was measured in supercritical CO₂, and one is our slope through two measured rates. No barrier of a metal precursor, or on a nitride, was checked. As a rough test of energies, one molecule's ligand exchanges in r²SCAN+rVV10 released this share of a whole cycle's measured heat, which includes the film's condensation: 72% for Al₂O₃. RPBE has no dispersion term, so can put a state that dispersion binds, as it does a large adsorbed molecule, far too high. The methods' agreement is therefore also counted without it. A value “on a cluster” is a hybrid's on the slab, corrected to the named method on a cluster that is cut from it, and so isn't independent of that hybrid's."], "members": [{"member": "0", "note": "It lies at whichever site of one amorphous patch its own search chose, so a difference from another member can be that of their sites.", "r²SCAN+rVV10": -0.61, "HSE06-D3(BJ)": -0.71, "rev-vdW-DF2": -0.55, "RPBE": -0.02, "ωB97M-V": -0.66}, {"member": "1", "note": "Its first exchange was kept to paired silanols, and so may be at another site than that exchange's own record has. It lies at whichever site of one amorphous patch its own search chose, so a difference from another member can be that of their sites.", "r²SCAN+rVV10": 0.36, "CCSD(T) on a cluster": 0.26, "HSE06-D3(BJ)": 0.44, "rev-vdW-DF2": 0.35, "RPBE": 0.17, "ωB97M-V": 0.32}, {"member": "2", "note": "Its own record lists a doubt. Its step draws two distant sites together, and its energies may be far lower at a closer pair. Its first exchange was kept to paired silanols, and so may be at another site than that exchange's own record has. It lies at whichever site of one amorphous patch its own search chose, so a difference from another member can be that of their sites.", "r²SCAN+rVV10": 1.07, "CCSD(T) on a cluster": 0.97, "HSE06-D3(BJ)": 1.15, "rev-vdW-DF2": 1.01, "RPBE": 0.97, "ωB97M-V": 1.0}], "agreement": {"margin": 0.03, "all methods but RPBE and CCSD(T) on a cluster": {"on_each_member's_sign": {"agree": 3, "disagree": 0}, "on_each_pair's_order": {"agree": 3, "disagree": 0}}, "all methods": {"on_each_member's_sign": {"agree": 2, "disagree": 0, "too_close_to_tell": 1}, "on_each_pair's_order": {"agree": 3, "disagree": 0}}, "HSE06-D3(BJ) against r²SCAN+rVV10": {"on_each_member's_sign": {"agree": 3, "disagree": 0}, "on_each_pair's_order": {"agree": 3, "disagree": 0}, "mean_difference": 0.02, "mean_absolute_difference_as_percent_of_the_mean_size": 12.7, "mean_absolute_difference_in_changes_between_members_as_percent_of_their_mean_size": 10.7}, "rev-vdW-DF2 against r²SCAN+rVV10": {"on_each_member's_sign": {"agree": 3, "disagree": 0}, "on_each_pair's_order": {"agree": 3, "disagree": 0}, "mean_difference": -0.00333, "mean_absolute_difference_as_percent_of_the_mean_size": 6.4, "mean_absolute_difference_in_changes_between_members_as_percent_of_their_mean_size": 7.1}, "ωB97M-V against r²SCAN+rVV10": {"on_each_member's_sign": {"agree": 3, "disagree": 0}, "on_each_pair's_order": {"agree": 3, "disagree": 0}, "mean_difference": -0.0533, "mean_absolute_difference_as_percent_of_the_mean_size": 7.8, "mean_absolute_difference_in_changes_between_members_as_percent_of_their_mean_size": 1.8}, "RPBE against r²SCAN+rVV10": {"on_each_member's_sign": {"agree": 2, "disagree": 0, "too_close_to_tell": 1}, "on_each_pair's_order": {"agree": 3, "disagree": 0}, "mean_difference": 0.1, "mean_absolute_difference_as_percent_of_the_mean_size": 43.1, "mean_absolute_difference_in_changes_between_members_as_percent_of_their_mean_size": 46.4}, "CCSD(T) on a cluster against r²SCAN+rVV10": {"on_each_member's_sign": {"agree": 2, "disagree": 0}, "on_each_pair's_order": {"agree": 1, "disagree": 0}, "mean_difference": -0.1, "mean_absolute_difference_as_percent_of_the_mean_size": 14.0, "mean_absolute_difference_in_changes_between_members_as_percent_of_their_mean_size": 0.0}}}]}